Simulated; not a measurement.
{"formula": "TiVN2", "space_group": "P4/mmm", "property": "dilute substitutional solute", "of": {"solute": "Al"}, "method": {"name": "r²SCAN supercell, relaxed in a fixed cell and corrected for its strain", "program": "dft", "known_error": "In pure non-magnetic metals, plain r²SCAN missed 22 measured heats of solution by 0.13 eV on average and up to 0.5, 32 changes of volume by 0.6 Å³ and up to 3.8, with transition metals' the worst, and 18 bindings with a vacancy by 0.07 eV and up to 0.2, and all three heats at saturation were 0.3 to 0.7 eV too high; no compound was checked; no magnet was checked in this functional."}, "notes": ["One atom of Al took the place of one of V or Ti or N in an antiferromagnetic supercell of 96 atoms that repeats every 10.3 Å, and the atoms were relaxed in the fixed cell. Each of four unlike sites was calculated.", "No site between the atoms was calculated. Each relaxation kept its starting symmetry, so a lower form with less would have been missed. Zero-point motion and the entropy of vibrations are left out.", "An element's sites are numbered in the order in which the structure lists them.", "The remaining notes are on the crystal's structure and ground state.", "r²SCAN can give a metal moments that are too large, or that the real one lacks, and can choose the wrong order."], "caution": "The crystal's structure or ground state is in some doubt; see the notes after the results.", "structure": {"cell": {"a": 2.975, "c": 4.195}, "sites": [["Ti", "1a", 0, 0, 0], ["V", "1d", 0.5, 0.5, 0.5], ["N", "1b", 0, 0, 0.5], ["N", "1c", 0.5, 0.5, 0]], "relaxed_in": "r²SCAN", "starting_structure": "an ordered model of a disordered alloy, made by putting other elements into a structure from the Materials Project or the Crystallography Open Database and relaxing it with the learned potential PET-OMat"}, "values": {"replaces": "V", "heat_of_solution_from_its_element_eV": -1.64, "chemical_potential_of_the_replaced_atom_for_that_heat_from_its_element_eV": -1.68, "heat_of_solution_at_saturation_eV": 0.59, "change_of_volume_Å3_per_solute_atom": -1.1}, "ground_state": {"method": "r²SCAN", "program": "dft", "energy_above_hull_meV_per_atom": 25, "magnetic_order": "antiferromagnetic"}, "notes_on_the_results": {"notes": ["Its heat of solution on V is −1.64 eV, counted from fcc Al (space group Fm-3m), so dissolving it gives off heat. That is for the growth of the host that favours the solute most, with a chemical potential, counted from the element at 0 K, of −1.68 eV for V, in equilibrium with N₂ gas at 1000 K and 1 bar and solid TiN from the Materials Project. It would be −1.43 eV on Ti, 6.41 eV on N1 and 6.94 eV on N2, in the growth that favours each. So those differences aren't site preferences. In a growth in which the host is poorest in V, the Al prefers the site of V to that of Ti by 0.20 eV. In a growth in which the host is poorest in Ti, the Al prefers the site of V to that of Ti by 0.20 eV. In a growth in which the host is poorest in N, the Al prefers the site of V to that of Ti by 0.20 eV. At saturation the heat on V is 0.59 eV, with chemical potentials, counted from the elements at 0 K, of −1.12 eV for Al and −0.57 eV for V, in equilibrium with solid TiN from the Materials Project and solid AlN from the Materials Project. The higher that is, the less dissolves. The host lies 25 meV per atom above its competing phases, which set the chemical potentials. Its own atoms' are on average that much higher, and one element's may be several times that, which would shift the heats.", "Relaxing moves the nearest atoms: 6 N by 0.07 Å inwards on average. By the cell's stress and the host's bulk modulus, each atom of Al would shrink the crystal by 1.1 Å³, or 12% of a mean atom's volume. The Al itself has next to no moment. The cell has a net moment of 1.86 μB.", "The remaining notes are on the crystal's structure and ground state.", "In its magnetic order, a distortion strains the crystal by up to 0.3%, which is averaged out in the structure that is given."]}, "run_times": {"this_property": ["Choice of a supercell: 3 s on 16 vCPUs (AMD EPYC).", "r²SCAN single point, 7 runs (spin-polarised): from 13 s (8 atoms, 2,304 k-points) to 9.8 min (96 atoms, 192 k-points) on 16 vCPUs (AMD EPYC), summing to 29 min.", "r²SCAN relaxation in a fixed cell, 8 runs (96 atoms, 3×3×3 k-mesh, spin-polarised): from 1.7 min (5 steps) to 5.3 min (9 steps) on 16 vCPUs (AMD EPYC), summing to 26 min.", "Together these used 15 vCPU-hours.", "Its runs, timed or not, include those on the perfect crystal, but not any shared ones behind its elements' energies and its competing phases."]}}